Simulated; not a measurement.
{"step": "NiHCl* + H* → NiCl* + H2*", "face": "Ni₂Al₃(10-11)", "about": "Part of a network of reactions for the thermal atomic layer deposition of Ni2Al3 on itself. The slab was cut from the crystal at rev-vdW-DF2's lattice (a = 4.023, c = 4.895 Å), and is 8.5 Å thick, with its lowest 56% of atoms held and Al outermost. In rev-vdW-DF2 it had the lowest surface energy of 27 endings of 9 low-index faces that aren't polar, each in its smallest cell, at chemical potentials midway between those of the film's equilibria with its two neighbouring solids. In rev-vdW-DF2's tests of this slab with Cl, CO and an adatom, a finer k-mesh than the energies' moved an energy of adsorption by up to 0.01 eV (0.9%), a wider cell (where the site was the same) by 0.01 eV (0.9%), and more held layers by 0.04 eV (2.9%), where the percentages are of those energies' mean size.", "method": "Plane-wave PAW DFT in our DFT code. rev-vdW-DF2 made the structures and vibrations, from starts that learned potentials proposed, and r²SCAN+rVV10, optB88-vdW and RPBE are single points on those structures. optB88-vdW is close kin to rev-vdW-DF2, so their agreement shows little, and RPBE has no dispersion, so it binds large fragments too weakly. A star marks what is adsorbed. Each fragment is alone in its cell on a clean face, where a film that grows is crowded and rough. Energies are electronic, with no zero-point energy unless they say so. The slab is Al60Ni30, with its lowest 50 atoms held, in a cell of 1.21 nm² by 25 Å, with a dipole correction. Its k-mesh is 2×2 shifted for structures and 3×3 for energies, which are extrapolated from a Gaussian smearing of 0.2 eV. Each energy had a search for lower electronic states. rev-vdW-DF2's also tested for a magnet, and the other methods have spin only where it found one. Wavenumbers are with the slab held still, so by the reduced mass the stretch of a bond to one of its atoms is too low, by up to about half where that atom is much the lighter. Reactants and products are each at their lowest found, and apart, from runs that aren't among those timed here. For a metal complex that any cycle doses, a whole silane, H2, O2, O3 and N2O, that is only among the forms in which it lands from the gas. Atoms count as bonded within 1.22 times the sum of their covalent radii plus 0.1 Å, and hollows of different stacking aren't told apart.", "search": "The learned potential PET-MAD began 18 scans and 40 guesses with the bonds half made, and refined the lowest, which it also tried at 24 other places. Another learned potential climbed from 32 copies of the lowest tops. DFT tried 5 of the lowest paths, and a lower one may exist. Moves between sites and conformers are taken to be faster than the step. One calculator jumped between all these structures, which is the likely cause of any warning on its trajectory's energy.", "known_errors": ["Against 15 barriers of small molecules on Ru, Rh, Ir and NiAl, derived from measurements (three are those of functionals that match molecular beams, one of them RPBE), the mean absolute error was 0.41 eV (46% of the mean size) in rev-vdW-DF2, 0.50 (55%) in r²SCAN+rVV10, 0.35 (39%) in optB88-vdW and 0.16 (18%) in RPBE. On average rev-vdW-DF2 put the 7 from the gas 0.56 eV (77%) too low, the 5 splittings on the surface 0.29 eV (31%) too low and the 3 recombinations 0.28 eV (22%) too high. In rev-vdW-DF2, 29 differences between them of over 0.2 eV (0.87 on average) were 58% off, and 86% had the right sign. So rev-vdW-DF2 missed our pass mark (0.2 eV and 25%, with differences under 50% off and 85% right in sign). RPBE met it. Trends between faces are barely tested. No measured case had a halogen, a precursor or a large ligand, or was on Mo or a silicide.", "In all 26 whole reactions that were checked against tabulated enthalpies (of metal halides, carbonyls and RuO₄), all four methods put the way from the gaseous precursor to the film too far uphill, by a mean 1.6 to 1.9 eV a molecule (47% to 57% of the mean size). Their spread doesn't show this error, and how it's shared among the steps is unknown.", "A random 162 steps were searched again on PET-MAD alone, about three times as hard and from another seed. In rev-vdW-DF2 its top was over 0.1 eV lower (about 14% of a typical barrier) in 24, and that much higher in 11. Only 10 of the lower ones were converged saddles that lead to the products, and those were at most 0.5 eV lower.", "As a test of the program alone, VASP made r²SCAN+rVV10 single points on the same structures for 1099 steps of smaller fragments without spin. Its barriers differed from our DFT code's by a mean 0.004 eV (0.6% of their mean size), and by at most 0.03."], "outcome": "The top is a saddle that was converged on DFT's forces, with a negative curvature along its mode. DFT relaxations from its two sides gave the structures before and after it. Those could stop at 0.05 eV/Å, so either may be a shelf and no true minimum. It's the highest point of a path of several stages, not all of which DFT followed.", "top_above_the_reactants_eV": {"rev-vdW-DF2": 0.81, "r²SCAN+rVV10": 0.81, "optB88-vdW": 0.92, "RPBE": 0.84, "range": "0.11 eV, 13% of their mean size (0.11 eV without RPBE)"}, "reaction_energy_eV": {"rev-vdW-DF2": 0.77, "r²SCAN+rVV10": 0.97, "optB88-vdW": 0.8, "RPBE": 0.62, "range": "0.35 eV, 44% of their mean size (0.20 eV without RPBE)", "signs": "agree"}, "rates": {"about": "By transition-state theory, at kT/h over the highest in free energy of the top and the two sides, with no tunnelling, diffusion or count of equivalent paths. Where two fragments meet, a constant is per site, and is to be multiplied by both coverages. The adsorbate's atoms vibrate harmonically on a rigid slab, with imaginary modes and those under 50 cm⁻¹ raised to that, which understates the entropy of what is loosely bound.", "°C": [200, 300, 400], "forward": {"rev-vdW-DF2_zero_point_change_to_the_top_eV": -0.06, "rev-vdW-DF2_prefactor_over_the_top_at_300_°C_per_s": "2.2e+13", "log10_rate_constant_per_s": {"rev-vdW-DF2": [5.2, 6.7, 7.7], "r²SCAN+rVV10": [5.2, 6.7, 7.7], "optB88-vdW": [4.1, 5.8, 7.0], "RPBE": [4.9, 6.4, 7.5], "range": [1.1, 0.9, 0.7], "range_without_RPBE": [1.1, 0.9, 0.7]}}, "backward": {"rev-vdW-DF2_zero_point_change_to_the_top_eV": -0.01, "rev-vdW-DF2_prefactor_over_the_top_at_300_°C_per_s": "2.1e+10", "log10_rate_constant_per_s": {"rev-vdW-DF2": [10.1, 10.0, 10.0], "r²SCAN+rVV10": [12.2, 11.8, 11.5], "optB88-vdW": [9.3, 9.4, 9.4], "RPBE": [8.2, 8.5, 8.7], "range": [4.0, 3.3, 2.8], "range_without_RPBE": [2.9, 2.4, 2.1]}}}, "in_rev-vdW-DF2": {"apart": {"NiHCl*": "Ni to 4 Al; Cl to 1 Al; H to 1 Al", "H*": "H to 1 Al", "NiCl*": "Ni to 4 Al; Cl to 1 Al", "H2*": "no bond to the slab"}, "along_the_path": {"before": {"eV_against_the_top_on_the_structures_mesh": -0.62, "parting_Ni1–H3_Å": 1.63, "forming_H3–H4_Å": 2.45, "bonded": "Ni to 4 Al; Cl to 1 Al; H to 1 Al (×2)"}, "top": {"eV_against_the_top_on_the_structures_mesh": 0.0, "parting_Ni1–H3_Å": 1.52, "forming_H3–H4_Å": 1.25, "bonded": "Ni to 4 Al; Cl to 1 Al"}, "after": {"eV_against_the_top_on_the_structures_mesh": -0.27, "parting_Ni1–H3_Å": 1.69, "forming_H3–H4_Å": 0.83, "bonded": "Ni to 4 Al; Cl to 1 Al"}}, "at_the_top": {"bonds_to_the_slab_Å": {"Ni1–Al(s)": [2.28, 2.33, 2.42, 2.43], "Cl2–Al(s)": [2.27]}, "own_bonds_Å": {"Ni1–Cl2": 2.45, "Ni1–H3": 1.52, "Ni1–H4": 1.52}, "bader_charge_e": -2.62, "bader_charges_e": {"Ni1": -1.58, "Cl2": -0.76, "H3": -0.15, "H4": -0.14}, "work_function_eV": {"clean": 3.87, "with_it": 4.42}, "largest_move_of_a_slab_atom_Å": 0.33, "wavenumbers_cm-1": "977i 75 100 172 182 206 232 260 320 563 1729 1801", "structure_Å": "Ni1 0.00 0.00 1.46; Cl2 0.95 2.04 2.44; H3 0.90 -1.03 2.13; H4 -0.31 -1.10 2.47; Al(s) 1.63 -0.86 0.04; Al(s) -1.66 1.08 0.06; Al(s) 0.98 1.82 0.18; Al(s) -1.05 -1.50 0.10"}}, "notes": ["In r²SCAN+rVV10 the top lies below the reactants or the products, so the barrier is only the rise to the higher of those."], "run_times": ["a search for a fragment's poses with the learned potential PET-MAD (93 atoms): 221 s on 16 vCPUs (Intel Xeon).", "a search for a step's saddles with the learned potential PET-MAD (94 atoms): 3,277 s on 16 vCPUs (AMD EPYC).", "rev-vdW-DF2 search for a saddle and its ends in our DFT code, with the learned potential PET-MAD choosing the steps, 2 runs (94 atoms): 368 to 2,109 s each on 16 vCPUs (AMD EPYC).", "rev-vdW-DF2 relaxation of a slab in our DFT code (90 atoms): 31 s on 16 vCPUs (AMD EPYC).", "rev-vdW-DF2 single point on a slab in our DFT code, with a search for lower electronic states, 3 runs (90 to 94 atoms): 43 to 650 s each on 16 vCPUs (Intel Xeon).", "r²SCAN+rVV10 single point on a slab in our DFT code, with a search for lower electronic states, 2 runs (90 to 94 atoms): 135 to 194 s each on 16 vCPUs (AMD EPYC, Intel Xeon).", "optB88-vdW single point on a slab in our DFT code, with a search for lower electronic states, 2 runs (90 to 94 atoms): 32 to 51 s each on 16 vCPUs (AMD EPYC).", "RPBE single point on a slab in our DFT code, with a search for lower electronic states, 2 runs (90 to 94 atoms): 34 to 42 s each on 16 vCPUs (AMD EPYC).", "searches for saddles and their ends with a learned potential, and not DFT (94 atoms): 21 s on one shared H100.", "rev-vdW-DF2 force constants of an adsorbate by finite differences in our DFT code (94 atoms): 1,087 s on 16 vCPUs (Intel Xeon)."]}